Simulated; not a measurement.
{"formula": "Mg2GaSbO6", "space_group": "R3", "property": "large polarons", "method": {"name": "r²SCAN, by Fröhlich's model and Feynman's solution of it, from the band masses, the Born charges and the vibrations at Γ", "program": "dft", "known_error": "In our tests on six simple semiconductors and halides, the electrons' coupling lay within 20% of the value that follows from measurements in five (listed by Devreese, arXiv:cond-mat/0004497) and was half of it in CuCl (whose measured phonon we took from memory), and holes, edges of d or f bands and compounds of Pb, Bi or Po weren't tested."}, "notes": ["Spin–orbit coupling is left out. Where an edge is made of the levels of Sb, other than s levels, it can change that carrier's mass severalfold, and the other values change with the mass.", "Masses are in electron masses, at the polar phonons' energy from each band edge, and α is the Fröhlich coupling. The model leaves out short-range forces, which can trap a carrier whatever its α.", "Here k is in the reciprocal vectors of the cell that is given.", "The remaining notes are on the crystal's structure and ground state.", "The gap in r²SCAN is typically 20 to 30% too narrow, by our tests."], "values": {"electron_frohlich_coupling": 1.47, "electron_polaron_binding_meV": 118, "electron_polaron_mass_m_e": 0.49, "hole_frohlich_coupling": null, "hole_polaron_binding_meV": null, "hole_polaron_mass_m_e": null, "mean_longitudinal_polar_phonon_meV": 78}, "structure": {"cell": {"a": 5.124, "c": 13.675}, "sites": [["Mg", "3a", 0, 0, 0], ["Mg", "3a", 0, 0, 0.497], ["Ga", "3a", 0, 0, 0.2114], ["Sb", "3a", 0, 0, 0.7055], ["O", "9b", 0.0425, 0.6858, 0.2749], ["O", "9b", 0.0426, 0.3545, 0.7745]], "relaxed_in": "r²SCAN", "starting_structure": "a calculated one, made by putting other elements into a structure from the Materials Project or the Crystallography Open Database and relaxing it with the learned potential PET-OMat"}, "ground_state": {"method": "r²SCAN", "program": "dft", "energy_above_hull_meV_per_atom": 28, "magnetic_order": "none"}, "notes_on_the_results": {"notes": ["ε∞ is 3.67 and ε₀ is 11.4, and 1/ε∞ − 1/ε₀, as a mean over directions, is 0.184. The longitudinal polar modes that screen most lie between 49 and 93 meV.", "Electrons, at Γ: the conductivity mass is 0.37, and α uses ⟨√m⟩² = 0.36. Summed over the polar modes, α is 1.47, and with a mean phonon of 78 meV the length √(ħ/2mω) is 11.6 Å. The polaron is bound by 118 meV, and its mass is 0.49.", "Holes, at a point near k = (0.15, 0.15, 0): the conductivity mass is 3.9, and α uses ⟨√m⟩² = 3.9. Summed over the polar modes, α is 4.81, and with a mean phonon of 78 meV the length √(ħ/2mω) is 3.5 Å. The polaron is bound by 404 meV, and its mass is 17. With the band's anisotropy, the coupling adds to the polaron's mass, to first order, as α = 5.74 would in a round band. By direction and band, the masses run from about 1.6 to 11 or more, so one mass stands for them only roughly. The polaron's mass is unsure, since at so strong a coupling it rises steeply with any error in α, and the carrier may trap itself. Another valley at the zone-boundary point k = (0, 0.5, 1), 0.09 eV further from the gap, is left out. None of these numbers for the holes counts as a value, since in some directions their band turns back short of the energy at which its mass is fitted, so that the fitted masses jump from one direction to the next.", "Each band within 0.12 eV of an edge is calculated out to 0.4 Å⁻¹ from it, and interpolated smoothly between the calculated directions. The conductivity mass is from the carriers' mean squared speed in those bands, by Boltzmann's weights. Their kT is set to two fifths of the phonons' energy, so that a parabolic band's current would be carried at that energy.", "For the coupling and the range of masses, a band is taken as a parabola in each direction, which understates α and the polaron's mass where it flattens further out. Where it doesn't reach the phonons' energy, the parabola is fitted where it comes nearest to that, and is rough. In the coupling, a split-off band counts by its Boltzmann factor at 300 K, or is left out if it's over 0.04 eV away and flat in some direction. A polaron's mass is the conductivity mass times the factor that Feynman's whole solution gives for the ellipsoid that best fits its band."]}, "run_times": {"this_property": ["r²SCAN DFPT Γ-point phonons, permittivity and Born charges with their ground state (10 atoms, 98 k-points, further k-points of its own for the field's response): 32 s on 4 vCPUs (AMD EPYC 9R45).", "r²SCAN single point with band energies, 4 runs (10 atoms, 98 k-points): from 6 s (bands at 22 k-points) to 13 s (bands at 77 k-points) on 4 vCPUs (AMD EPYC), summing to 34 s.", "r²SCAN single point with band energies (10 atoms, 98 k-points, bands at 393 k-points): 14 s on 16 vCPUs (AMD EPYC).", "Together these used 8.1 vCPU-minutes."]}}